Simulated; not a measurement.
{"formula": "CuAl2Te3I", "space_group": "Cm", "property": "relaxed structure and formation energy", "method": {"name": "r²SCAN+rVV10", "program": "our DFT code"}, "notes": ["A learned potential took the relaxation's first steps, and DFT finished it. No distortion of lower symmetry was looked for, except any that an order of spins or orbitals brings, so the crystal may be unstable against one.", "The values with spin–orbit coupling rest on a further run, with no atom moved. All the others leave it out. In our tests on six compounds, our DFT code and VASP differed by 0.01 eV per atom on average in the coupling's effect on the formation energy.", "The hull is built from a list of measured and predicted phases of these elements, in the same method. Most of those were relaxed by a learned potential and then loosely by DFT, which in a few left the potential's cell as it was.", "In our tests the cohesive energies of 22 transition metals missed by 0.4 eV per atom on average, and a compound carries its elements' errors in proportion.", "A label such as Al1 counts that element's sites, in the structure's order.", "Our list of phases has no other structure of this formula, so none was compared.", "r²SCAN binds monovalent Cu in halides too weakly against divalent Cu and the metal, by 0.3 to 0.5 eV for each Cu atom in our tests against measurement. So it makes the real CuCl, CuBr and CuI unstable, and halides with less Cu too stable.", "r²SCAN+rVV10 puts Cu's and Ag's filled d levels too high, so such a compound's gap is typically 0.6 to 1.1 eV too narrow, and can close."], "structure": {"cell": {"a": 13.944, "b": 4.189, "c": 7.41, "beta": 98.9}, "sites": [["Cu", "2a", 0, 0, 0], ["Al", "2a", 0.2529, 0, 0.7468], ["Al", "2a", 0.5008, 0, 0.4967], ["Te", "2a", 0.4428, 0, 0.8186], ["Te", "2a", 0.6941, 0, 0.5381], ["Te", "2a", 0.9359, 0, 0.3045], ["I", "2a", 0.192, 0, 0.0546]], "relaxed_in": "r²SCAN+rVV10", "before_relaxation": {"source": "a calculated one, made by putting other elements into a structure from the Materials Project or the Crystallography Open Database and relaxing it with the learned potential PET-OMat", "space_group": "Cm", "cell": {"a": 14.144, "b": 4.238, "c": 7.552, "beta": 98.25}, "sites": [["Cu", "2a", 0, 0, 0], ["Al", "2a", 0.2553, 0, 0.7428], ["Al", "2a", 0.5061, 0, 0.4994], ["Te", "2a", 0.4443, 0, 0.818], ["Te", "2a", 0.6982, 0, 0.5366], ["Te", "2a", 0.942, 0, 0.3096], ["I", "2a", 0.1916, 0, 0.045]]}}, "values": {"formation_energy_eV_per_atom": -0.482, "energy_above_hull_meV_per_atom": 23, "cohesive_energy_eV_per_atom": 3.42, "band_gap_eV": 1.44, "gap_is_direct": true, "least_direct_gap_eV": 1.44, "density_g_per_cm3": 4.87, "volume_Å3_per_atom": 30.54, "magnetic_order": "none", "formation_energy_with_spin_orbit_eV_per_atom": -0.47, "band_gap_with_spin_orbit_eV": 1.38, "least_direct_gap_with_spin_orbit_eV": 1.4, "dimensions_of_bonding": 3, "is_polar": true, "nearest_neighbours_Å": {"Al–I": 2.55, "Cu–Te": 2.55, "Al–Te": 2.61}, "neighbours": {"Cu": "3 Te at 2.55 Å and 1 I at 2.65 Å [CuTe₃I tetrahedron]", "Al1": "1 I at 2.55 Å and 3 Te (1 at 2.62 and 2 at 2.66 Å) [AlITe₃ tetrahedron, angles 104 to 114°]", "Al2": "4 Te (2 at 2.61, 1 at 2.63 and 1 at 2.67 Å) [AlTe₄ tetrahedron]", "Te1": "2 Cu at 2.55 Å and 2 Al at 2.62 and 2.63 Å", "Te2": "3 Al (2 at 2.66 and 1 at 2.67 Å)", "Te3": "1 Cu at 2.55 Å and 2 Al at 2.61 Å", "I": "1 Al at 2.55 Å and 1 Cu at 2.65 Å (Al–I–Cu 109°)"}, "lowest_mixture_of_other_formulas": [{"formula": "CuAlTe2", "space_group": "I-42d", "share_of_atoms": 0.571, "formation_energy_eV_per_atom": -0.398, "structure_is_from": "the Materials Project"}, {"formula": "AlTeI", "space_group": "P2_1/c", "share_of_atoms": 0.429, "formation_energy_eV_per_atom": -0.648, "structure_is_by_analogy": true}], "energy_above_that_mixture_meV_per_atom": 23}, "notes_on_the_results": {"notes": ["Through its 3 Te and 1 I, Cu shares corners with 2 Cu (Cu–Te–Cu 110°) and 7 Al. Through its 3 Te and 1 I, Al1 shares corners with 3 Cu and 5 Al (Al–Te–Al 104 to 106°). Through its 4 Te, Al2 shares corners with 4 Cu and 5 Al (Al–Te–Al 105 to 106°).", "The formation energy is relative to fcc Cu, fcc Al, trigonal Te and solid I₂.", "No moments survive from a start with parallel spins.", "The band gap is direct, at the zone-boundary point k = (1, 0, 0). Here k is in the reciprocal axes of the conventional cell."], "on_the_method": {"known_error": "On compounds with a large volume per atom in our tests, it missed measured formation enthalpies by 0.06 eV per atom and volumes by 1.7% on average. Its competing phases and elements may have used any of our builds. Put on one zero, their energies agreed within 0.13 meV per atom in nine of ten, but about one magnetic run in fifty ended in another state."}}, "run_times": {"relaxation_and_ground_state": ["The learned potential PET-MAD, first guess at the structure, which DFT may not use (7 atoms): 9 s on 4 vCPUs (Intel Xeon).", "Our DFT code, r²SCAN+rVV10 single point, 3 runs (7 atoms): from 17 s (36 k-points) to 45 s (200 k-points) on 4 vCPUs (Intel Xeon), summing to 92 s.", "Our DFT code, r²SCAN+rVV10 relaxation (7 atoms, 48 k-points, 5 steps): 24 s on 4 vCPUs (Intel Xeon).", "Our DFT code, r²SCAN+rVV10 single point with band energies (7 atoms, 48 k-points, bands at 108 k-points): 12 s on 16 vCPUs (Intel Xeon).", "Our DFT code, r²SCAN+rVV10 single point with band energies, 2 runs (7 atoms, 48 k-points): 27 s (bands at 30 k-points) and 28 s (bands at 24 k-points) on 4 vCPUs (Intel Xeon).", "Our DFT code, r²SCAN+rVV10+SOC single point with band energies (7 atoms, 36 k-points, bands at 9 k-points): 11 s on 16 vCPUs (Intel Xeon).", "Together these used 18 vCPU-minutes."]}}